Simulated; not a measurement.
{"formula": "Ni3In", "space_group": "Pm-3m", "property": "orbital make-up of the electronic states", "method": {"name": "r²SCAN, with Löwdin's projections of the states", "program": "our DFT code", "known_error": "In our tests on 61 crystals, our DFT code and VASP agreed within 0.05 eV on a centre and 1 point on a share nine times in ten, but another choice of orbitals often changes a share by 10 to 60% of itself, and typically moves a centre by 0.1 eV, or by 0.3 for an early metal's d and 0.7 for a metal's p."}, "notes": ["Our DFT code projects the states on free atoms' orbitals, made orthogonal by Löwdin's method, and our own script averages over energy, so counts and shares are approximate.", "A shell's centre is the mean energy of the middle 80% of its filled states, over all its element's atoms, and its marks are the means around their 10% and 90% points. Its count includes its share of the bonds, so a formally empty shell has one too.", "Energies are from the Fermi level, and states are counted down to −12 eV, or −17 for In 5s and In 5p. A shell may have gaps between its marks, so its centre is a mean and needn't be a level. Weight in a distant band can pull a mark far out, and the centre too.", "Densities of states are of both spins, and are converged to about 5%, except beside narrow peaks and in dips. Those at the Fermi level are averaged over about 0.1 eV, so beside a steep edge they take in its tail.", "The rest of the states lies in shells that aren't named, such as most elements' outer s, or in no orbital, as between the atoms. Most metals' empty p shells aren't projected on, so their neighbours' counts and shares take in part of that weight.", "These states are calculated without spin–orbit coupling, which would split In 5p.", "The remaining notes are on the crystal's structure and ground state.", "A real form can lie above another if it is made at high pressure or temperature. DFT can also misrank two forms, as r²SCAN puts rutile above anatase, and hcp Co above bcc.", "r²SCAN can give a metal moments that are too large, or that the real one lacks, and can choose the wrong order."], "caution": "The crystal's structure or ground state is in some doubt; see the notes after the results.", "values": {"filled_shells": {"Ni 3d": {"electrons_per_atom": 8.9, "centre_eV": -1.76, "lower_mark_eV": -3.3, "upper_mark_eV": -0.7}, "In 5s": {"electrons_per_atom": 1.3, "centre_eV": -6.68, "lower_mark_eV": -9.1, "upper_mark_eV": -2.1}, "In 5p": {"electrons_per_atom": 2.5, "centre_eV": -4.06, "lower_mark_eV": -7.2, "upper_mark_eV": -1.7}}, "states_at_the_fermi_level_per_eV_per_atom": 0.67, "mean_states_per_eV_per_atom_in_ranges_from_the_fermi_level": {"−1.5 to 0 eV": 2.18, "−0.3 to 0 eV": 0.6, "0 to 0.3 eV": 0.77, "0 to 1.5 eV": 0.46}, "shares_at_the_fermi_level_percent": {"Ni 3d": 84, "In 5p": 5, "In 5s": 4, "the rest": 7}, "states_at_the_fermi_level_per_eV_per_atom_of_its_element": {"Ni 3d": 0.75, "In 5s": 0.11, "In 5p": 0.14}}, "structure": {"cell": {"a": 3.699}, "sites": [["Ni", "3c", 0, 0.5, 0.5], ["In", "1a", 0, 0, 0]], "relaxed_in": "r²SCAN", "starting_structure": "a calculated one from the Materials Project"}, "ground_state": {"method": "r²SCAN", "program": "our DFT code", "energy_above_hull_meV_per_atom": 71, "magnetic_order": "ferromagnetic"}, "notes_on_the_results": {"notes": ["Within 1.5 eV of the Fermi level the density of states, per eV and atom and averaged over about 0.1 eV, is highest (3.54) at −1.00 eV. It stays above half of that from −1.73 to −0.58 eV. Within 1.5 eV of the Fermi level it is lowest (0.27) at +0.65 eV.", "The remaining notes are on the crystal's structure and ground state.", "Another structure of this formula, one from the Materials Project in space group P6_3/mmc, lies 20 meV per atom below the crystal."]}, "run_times": {"this_property": ["Our DFT code, r²SCAN single point with density of states (4 atoms, 10×10×10 k-mesh, 18×18×18 k-mesh for the density of states, spin-polarised): 14 s on 4 vCPUs (AMD EPYC)."]}}